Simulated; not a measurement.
{"material": "amorphous SiO₂/largely crystalline HfO₂ with an oxide layer of 50% Gd and 50% Ge", "family": "dipole layers between amorphous silica and largely crystalline hafnia", "design": {"dopant": "Ge", "codopant": "Gd", "share": 50}, "added_cations_1e14_per_cm2": {"Gd": 3.63, "Ge": 3.63}, "method": "Learned potentials made this structure. NEP89 quenched the two films, and PET-MAD relaxed them, and then, with every mass set to 25 u, melted the middle of the stack at 5000 K, held it at 3200 K for 4.5 ps, cooled it to 1400 K in 9 ps and then to 100 K, and relaxed it. r²SCAN in VASP at 420 eV (PAW, Γ point, dipole correction) then relaxed it for up to 12 steps, towards 0.12 eV/Å. Atoms tagged 0 stayed where the potentials put them, and those tagged 2 moved as one body. A threshold shift is the vacuum step of a blank, which is the same stack with a layer of HfO₂, less this stack's. The learned potential is poor for open 4f shells, so it melted Y in place of Gd, and only the DFT relaxation tells the two apart. There Gd is trivalent, with its 4f electrons held in the core, so their levels are left out of the gap. Our DFT code has no PAW file of Eu, Gd or Yb with 4f in the core, so VASP calculated these cells. The undoped ones are our DFT code's.", "check_against_measurements": "This method missed its check: for six elements, differences between mean shifts were 0.32 V off, where 0.25 was allowed and predicting no change gives 0.44. That supports a large change's direction, and not its size. The other quantities are unchecked. Measured with Gd alone, in other stacks: about −0.35 V from a cap of unknown dose, though +0.11 V without the gate's silicon overlayer (Caraveo-Frescas et al., Applied Physics Letters, 2012). No measured shift was compared for Ge.", "limits": "There is no silicon channel, gate metal or fixed charge, and the layer was put at the interface by hand. The potentials have no explicit long-range electrostatics. PET-MAD's energies favour large dipoles more than r²SCAN's do, so it probably exaggerates differences between layers. The slab's free faces can set its gap. The melt's height is fixed by an assumed volume for each oxide, which the added thickness mostly repeats.", "note": "This is one small glass. Its step scatters from glass to glass by 0.6 to 1.2 V, depending on the layer, so only the mean of many is a prediction. A state's shares are of its weight inside VASP's PAW spheres, and another division would give other shares.", "zero_of_the_shifts": "The blank only adds HfO₂ to HfO₂, which should shift nothing, yet its vacuum step lies 0.26 ± 0.05 V from that of the stack with no layer, for an unknown cause. So the zero of these shifts is unsure by about that much, and those from the blank were mostly more negative than the measured ones.", "threshold_shift_of_all_cells_V": {"mean": -0.28, "standard_error": 0.069, "cells": 125, "mean_from_the_stack_with_no_layer": -0.024}, "r2SCAN": {"vacuum_step_hafnia_less_silica_eV": -1.786, "slab_gap_eV": 3.895, "highest_filled_state_shares": {"Si": 0.0, "O": 0.95, "Hf": 0.02, "Ge": 0.01, "Gd": 0.02}, "lowest_empty_state_shares": {"Si": 0.0, "O": 0.14, "Hf": 0.86, "Ge": 0.0, "Gd": 0.0}, "threshold_shift_V": -0.131, "largest_force_left_eV_per_angstrom": 0.086, "dopants": {"Gd": {"effective_coordination_number": 5.05, "oxygen_bond_angstrom": 2.292, "share_of_its_oxygens_on_Si": 0.21, "share_of_its_oxygens_on_Hf": 0.74}, "Ge": {"effective_coordination_number": 3.96, "oxygen_bond_angstrom": 1.753, "share_of_its_oxygens_on_Si": 0.67, "share_of_its_oxygens_on_Hf": 0.2}}, "Si_O_Si_bridges": 40, "oxygens_on_one_Si": 16, "O_O_bonds": 0}, "structure_from_the_learned_potentials": {"cell_angstrom": [10.5, 10.5, 29.0], "elements": "Si Si O O Si O Si O O O O O Si O O O Si O O O O Si O O Si O O O O O Si O O O O O O Si O O Si O O O Si O O O O O O Si O Si O O O Si O Si Si O Si Si Si Si Si O Si O Si O O O O Hf O Hf O O Hf O O Hf Hf Hf O Hf Hf O Hf O O O O O O O O Hf Hf O O O Hf Hf O Hf O O O O O Hf O O Hf Hf O O O Hf O O O O O Hf O O O Hf Hf O O O O Hf Hf Hf O O O O Ge O O Ge Gd O O Gd Ge Gd O Gd Ge O O O O O O O O O", "tags": "1110110010101001010011110011100110001110111001110010000001111010000001102221222211111211211112222121222122122211211222111121112111222122112121211111111111111111111111", "positions_angstrom": [[10.086, 7.993, 11.333], [0.057, 4.282, 11.214], [9.527, 7.64, 9.859], [8.092, 8.083, 7.634], [0.048, 2.325, 8.843], [9.089, 7.578, 12.576], [3.524, 4.917, 7.659], [3.116, 3.634, 6.715], [5.944, 0.211, 14.97], [4.098, 6.416, 5.168], [3.561, 3.159, 11.212], [0.769, 2.7, 5.738], [0.39, 0.068, 10.425], [2.774, 8.664, 6.138], [2.64, 6.227, 7.3], [7.548, 1.651, 9.724], [5.498, 5.743, 5.8], [10.202, 3.076, 10.206], [1.29, 6.825, 5.212], [4.812, 10.078, 5.732], [3.732, 0.547, 10.644], [3.028, 4.611, 10.671], [9.333, 5.325, 11.02], [1.577, 9.726, 9.736], [6.309, 0.128, 5.926], [5.06, 5.32, 7.306], [8.168, 2.848, 14.899], [3.663, 8.436, 10.379], [3.539, 4.546, 9.173], [6.863, 2.955, 7.369], [2.055, 2.389, 6.695], [5.128, 2.094, 9.107], [1.038, 1.092, 11.498], [10.346, 6.828, 7.553], [1.585, 2.335, 8.253], [8.13, 5.674, 8.647], [0.224, 3.886, 12.72], [7.27, 2.449, 11.134], [5.764, 1.972, 11.682], [6.619, 6.899, 5.744], [5.734, 5.713, 14.484], [10.161, 0.792, 9.182], [8.489, 0.235, 14.247], [3.594, 10.123, 8.167], [2.75, 7.057, 5.907], [7.138, 4.017, 10.688], [7.106, 6.739, 10.821], [8.292, 2.106, 12.338], [6.418, 1.572, 5.167], [9.166, 7.465, 5.312], [5.599, 4.185, 14.05], [3.431, 10.082, 6.56], [10.021, 4.987, 5.801], [7.791, 7.989, 6.026], [2.642, 0.963, 6.196], [6.151, 4.342, 5.192], [6.517, 0.387, 7.511], [7.116, 9.786, 14.326], [1.096, 7.467, 11.534], [3.179, 9.834, 9.704], [4.498, 1.965, 10.597], [9.66, 3.036, 7.722], [7.886, 5.402, 10.279], [9.029, 7.041, 8.473], [10.364, 6.546, 5.942], [6.956, 3.012, 5.736], [6.589, 1.735, 8.396], [8.534, 3.008, 5.339], [9.867, 3.431, 6.147], [1.447, 4.842, 10.614], [8.836, 1.81, 13.876], [7.341, 9.453, 5.473], [5.932, 7.352, 23.827], [8.324, 9.101, 21.82], [3.125, 0.352, 23.775], [7.336, 3.77, 16.458], [5.603, 2.102, 22.016], [9.741, 0.348, 22.305], [5.932, 0.353, 23.828], [3.075, 9.103, 21.818], [7.657, 7.251, 16.911], [7.79, 2.325, 17.794], [1.698, 3.412, 19.834], [4.002, 3.737, 17.195], [1.449, 3.604, 14.302], [7.076, 9.101, 23.405], [1.054, 9.715, 13.843], [7.917, 2.421, 19.753], [4.49, 7.352, 22.301], [3.282, 7.963, 13.213], [3.587, 9.04, 19.553], [1.872, 10.5, 19.519], [5.627, 2.604, 16.317], [5.603, 5.601, 22.015], [3.074, 2.103, 21.818], [0.683, 0.349, 23.831], [3.074, 5.605, 21.818], [3.644, 5.907, 11.399], [8.373, 3.853, 23.779], [8.891, 5.578, 19.553], [1.828, 5.599, 23.406], [5.932, 3.853, 23.829], [0.353, 9.101, 22.018], [2.754, 5.22, 17.89], [7.077, 5.601, 23.406], [1.828, 2.1, 23.405], [1.966, 7.798, 19.36], [7.077, 2.101, 23.406], [0.682, 3.85, 23.833], [3.123, 3.852, 23.774], [7.205, 6.927, 19.097], [4.555, 7.264, 20.167], [8.324, 2.103, 21.821], [5.626, 5.55, 19.537], [9.479, 10.485, 20.033], [3.124, 7.352, 23.777], [9.74, 7.35, 22.306], [4.491, 3.853, 22.301], [4.273, 0.372, 20.293], [9.467, 3.697, 20.212], [7.013, 4.176, 19.953], [2.177, 5.284, 19.791], [0.352, 5.6, 22.019], [7.66, 8.539, 15.225], [0.336, 5.656, 19.055], [9.506, 7.674, 20.074], [0.352, 2.1, 22.021], [2.782, 1.75, 19.765], [0.181, 9.507, 17.386], [3.826, 2.001, 18.12], [0.684, 7.35, 23.83], [1.829, 9.099, 23.405], [9.74, 3.85, 22.306], [5.621, 4.878, 17.675], [8.373, 7.352, 23.78], [8.373, 0.35, 23.778], [7.506, 9.176, 17.79], [7.822, 9.313, 19.741], [4.492, 0.353, 22.303], [0.434, 9.123, 19.216], [5.602, 9.103, 22.015], [6.897, 0.569, 19.657], [8.324, 5.604, 21.821], [8.455, 5.127, 17.64], [2.847, 6.812, 14.487], [6.209, 6.632, 13.27], [6.941, 5.775, 15.613], [2.861, 7.462, 11.605], [4.78, 2.249, 14.262], [4.407, 6.356, 15.215], [4.555, 9.438, 17.947], [10.274, 8.933, 15.392], [1.238, 0.77, 13.212], [5.922, 0.501, 17.449], [6.825, 9.216, 12.792], [0.675, 5.796, 16.892], [7.315, 7.572, 12.366], [2.208, 5.361, 13.784], [10.469, 1.776, 14.054], [1.605, 7.385, 15.574], [9.948, 9.612, 11.299], [3.231, 3.41, 15.457], [4.219, 4.198, 20.124], [9.522, 7.217, 16.574], [2.576, 1.79, 13.676], [0.408, 4.048, 15.831]]}, "structure_after_r2SCAN": {"cell_angstrom": [10.5, 10.5, 29.0], "elements": "Si Si O O Si O Si O O O O O Si O O O Si O O O O Si O O Si O O O O O Si O O O O O O Si O O Si O O O Si O O O O O O Si O Si O O O Si O Si Si O Si Si Si Si Si O Si O Si O O O O Hf O Hf O O Hf O O Hf Hf Hf O Hf Hf O Hf O O O O O O O O Hf Hf O O O Hf Hf O Hf O O O O O Hf O O Hf Hf O O O Hf O O O O O Hf O O O Hf Hf O O O O Hf Hf Hf O O O O Ge O O Ge Gd O O Gd Ge Gd O Gd Ge O O O O O O O O O", "tags": "1110110010101001010011110011100110001110111001110010000001111010000001102221222211111211211112222121222122122211211222111121112111222122112121211111111111111111111111", "positions_angstrom": [[10.107, 7.961, 11.336], [0.057, 4.234, 11.228], [9.545, 7.604, 9.864], [8.092, 8.083, 7.634], [0.045, 2.307, 8.836], [9.119, 7.532, 12.583], [3.524, 4.917, 7.659], [3.116, 3.634, 6.715], [5.93, 0.029, 14.989], [4.098, 6.416, 5.168], [3.566, 3.115, 11.193], [0.769, 2.7, 5.738], [0.376, 0.031, 10.384], [2.774, 8.664, 6.138], [2.64, 6.227, 7.3], [7.553, 1.617, 9.712], [5.498, 5.743, 5.8], [10.194, 3.038, 10.208], [1.29, 6.825, 5.212], [4.812, 10.078, 5.732], [3.734, 0.503, 10.639], [3.031, 4.571, 10.675], [9.342, 5.286, 11.025], [1.574, 9.685, 9.718], [6.309, 0.128, 5.926], [5.06, 5.32, 7.306], [8.129, 2.724, 14.882], [3.669, 8.392, 10.348], [3.527, 4.548, 9.172], [6.863, 2.955, 7.369], [2.055, 2.389, 6.695], [5.128, 2.084, 9.102], [1.018, 1.061, 11.453], [10.346, 6.828, 7.553], [1.585, 2.335, 8.253], [8.13, 5.674, 8.647], [0.224, 3.832, 12.736], [7.279, 2.401, 11.128], [5.768, 1.92, 11.666], [6.619, 6.899, 5.744], [5.739, 5.587, 14.462], [10.16, 0.763, 9.136], [8.466, 0.122, 14.236], [3.594, 10.123, 8.167], [2.75, 7.057, 5.907], [7.163, 3.972, 10.69], [7.113, 6.7, 10.805], [8.288, 2.015, 12.328], [6.418, 1.572, 5.167], [9.166, 7.465, 5.312], [5.544, 4.074, 13.999], [3.431, 10.082, 6.56], [10.021, 4.987, 5.801], [7.791, 7.989, 6.026], [2.642, 0.963, 6.196], [6.151, 4.342, 5.192], [6.517, 0.387, 7.511], [7.114, 9.642, 14.33], [1.115, 7.433, 11.544], [3.178, 9.796, 9.692], [4.497, 1.921, 10.585], [9.66, 3.036, 7.722], [7.899, 5.364, 10.272], [9.029, 7.041, 8.473], [10.364, 6.546, 5.942], [6.956, 3.012, 5.736], [6.589, 1.735, 8.396], [8.534, 3.008, 5.339], [9.867, 3.431, 6.147], [1.451, 4.788, 10.636], [8.817, 1.698, 13.862], [7.341, 9.453, 5.473], [5.887, 7.077, 23.762], [8.279, 8.826, 21.754], [3.079, 0.076, 23.709], [7.306, 3.598, 16.464], [5.558, 1.827, 21.951], [9.696, 0.073, 22.24], [5.886, 0.077, 23.762], [3.03, 8.828, 21.752], [7.682, 7.052, 16.882], [7.764, 2.134, 17.754], [1.696, 3.106, 19.77], [4.006, 3.481, 17.18], [1.442, 3.516, 14.305], [7.03, 8.826, 23.339], [1.062, 9.622, 13.759], [7.909, 2.169, 19.702], [4.445, 7.077, 22.235], [3.334, 7.914, 13.201], [3.52, 8.749, 19.485], [1.841, 10.247, 19.48], [5.608, 2.44, 16.27], [5.558, 5.326, 21.95], [3.029, 1.828, 21.753], [0.637, 0.074, 23.765], [3.029, 5.33, 21.753], [3.645, 5.852, 11.433], [8.327, 3.578, 23.714], [8.889, 5.333, 19.504], [1.782, 5.324, 23.34], [5.886, 3.578, 23.764], [0.307, 8.825, 21.952], [2.811, 4.99, 17.902], [7.032, 5.326, 23.34], [1.782, 1.824, 23.34], [1.889, 7.585, 19.178], [7.031, 1.826, 23.34], [0.637, 3.575, 23.768], [3.078, 3.577, 23.708], [7.165, 6.684, 19.095], [4.476, 6.983, 20.121], [8.279, 1.828, 21.756], [5.617, 5.298, 19.506], [9.44, 10.239, 20.015], [3.079, 7.077, 23.711], [9.694, 7.074, 22.24], [4.446, 3.578, 22.236], [4.244, 0.082, 20.23], [9.44, 3.446, 20.16], [6.993, 3.909, 19.897], [2.156, 4.963, 19.758], [0.307, 5.325, 21.953], [7.674, 8.378, 15.202], [0.337, 5.377, 19.026], [9.487, 7.422, 20.01], [0.306, 1.825, 21.955], [2.788, 1.46, 19.704], [0.103, 9.441, 17.352], [3.832, 1.714, 18.056], [0.638, 7.074, 23.765], [1.783, 8.823, 23.339], [9.695, 3.574, 22.241], [5.612, 4.636, 17.655], [8.328, 7.077, 23.714], [8.328, 0.075, 23.712], [7.474, 8.928, 17.773], [7.779, 9.067, 19.708], [4.446, 0.078, 22.237], [0.382, 8.925, 19.142], [5.557, 8.828, 21.949], [6.884, 0.327, 19.612], [8.279, 5.329, 21.755], [8.422, 4.954, 17.611], [2.885, 6.781, 14.486], [6.294, 6.489, 13.27], [6.926, 5.597, 15.613], [2.883, 7.426, 11.593], [4.762, 2.099, 14.198], [4.447, 6.299, 15.187], [4.506, 9.142, 17.904], [10.256, 8.827, 15.339], [1.215, 0.692, 13.159], [5.842, 0.278, 17.424], [6.811, 9.111, 12.79], [0.792, 5.709, 16.863], [7.342, 7.483, 12.365], [2.169, 5.31, 13.893], [10.447, 1.677, 14.034], [1.67, 7.399, 15.578], [9.938, 9.579, 11.272], [3.217, 3.266, 15.446], [4.215, 3.916, 20.085], [9.546, 7.063, 16.57], [2.547, 1.72, 13.623], [0.425, 3.913, 15.847]]}, "run_times": ["melt and quench of 2 cells with the learned potential PET-MAD, 64 runs (166 atoms): 2,104 to 4,694 s each on 4 vCPUs (AMD EPYC, Intel Xeon).", "r²SCAN relaxation in VASP, 128 runs (166 atoms): 551 to 18,823 s each on 16 vCPUs (AMD EPYC, Intel Xeon).", "HSE06 single point in VASP, 4 runs (166 atoms): 1,430 to 2,333 s each on 16 vCPUs (AMD EPYC, Intel Xeon)."]}